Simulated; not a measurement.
{"formula": "Sr4FeOsO8", "space_group": "Cmmm", "property": "Mössbauer parameters", "of": {"nucleus": "189Os"}, "method": {"name": "r²SCAN", "program": "dft", "known_error": "These runs use the DFT code's usual PAW data, as the ground state did."}, "notes": ["The parameters are for atoms at rest. Velocities are for the γ ray of 36.2 keV. They are calculated without the U, on the structure and in the magnetic order that r²SCAN+U gave. The coupling is eQVzz, for the ground level's tabulated quadrupole moment Q of +860 mb (Stone, IAEA, INDC(NDS)-0833, 2021).", "The hyperfine field rests on the calculated magnetic order, leaves out its orbital and dipolar parts, which can be as large, and isn't given as a value. It has hardly been tested at this nucleus, and may be several times off.", "The isomer shift is against a source of ¹⁸⁹Ir, from the density at the nucleus by a straight line that is fitted to the measured shifts of 5 sites. So few sites, none of them in an alloy, make the known error itself unsure, and three of them are complex ions, which we calculated in salts of our own choice. We haven't compared this nucleus's calculated couplings with measured ones.", "Spin–orbit coupling is left out, which can move the gradients at and beside Os. In our tests it moved some heavy elements' by next to nothing, and Bi's in Bi₂Se₃ by over half.", "The gradients are those of the magnetic state, whose order, uneven filling of the orbitals or slight distortion can give a site a gradient or an asymmetry that the structure's symmetry forbids.", "The gradient at Os depends on how its open d shell is filled, which spin–orbit coupling, left out here, can change. In our tests on four salts of Fe with nearly degenerate d orbitals, the splittings were mostly 1.6 to 3 times too large.", "The remaining notes are on the crystal's structure and ground state.", "With spin–orbit coupling a gap in r²SCAN+U is usually too narrow, so it needn't be nearer the real one than the gap without.", "The magnetic orders were compared without spin–orbit coupling, which is strong on Os, and can change which is lowest.", "r²SCAN+U can choose the wrong magnetic order, or give one to a crystal that really has none."], "caution": "The crystal's structure or ground state is in some doubt; see the notes after the results.", "values": {"sites": {"Os": {"isomer_shift_mm_per_s": -0.2, "quadrupole_coupling_mm_per_s": 4.4, "Vzz_1e21_V_per_m2": 6.17, "asymmetry": 0.14, "Vzz_axis": "along b (towards a neighbouring O)", "contact_hyperfine_field_T": null}}}, "structure": {"cell": {"a": 5.553, "b": 12.575, "c": 5.554}, "sites": [["Sr", "4i", 0, 0.354, 0], ["Sr", "4j", 0, 0.1443, 0.5], ["Fe", "2a", 0, 0, 0], ["Os", "2c", 0.5, 0, 0.5], ["O", "4i", 0, 0.1615, 0], ["O", "4j", 0, 0.3411, 0.5], ["O", "8o", 0.2526, 0, 0.2549]], "relaxed_in": "r²SCAN+U (U = 2.5 eV on Fe)", "starting_structure": "a guess, made by putting other elements into another crystal's structure, and relaxing or resizing it with learned potentials"}, "ground_state": {"method": "r²SCAN+U", "program": "dft", "energy_above_hull_meV_per_atom": 0, "magnetic_order": "antiferromagnetic"}, "notes_on_the_results": {"notes": ["At Os the calculation gives a contact hyperfine field of size 101.7 T.", "By Löwdin's projections in the DFT code, Os's d orbitals hold 5.75 electrons, and dxy + dx²−y² − (dxz + dyz)/2 − dz² is −0.03, with z along the axis of Vzz. These counts move charge from anions to cations, so they compare only between sites with like neighbours, and to about 0.03 electron. A positive imbalance makes Vzz more positive, but uneven p orbitals, which aren't counted, often outweigh it.", "The remaining notes are on the crystal's structure and ground state.", "In its magnetic order, a distortion shifts atoms by up to 0.03 Å, which is averaged out in the structure that is given.", "The crystal has moments on Os, which has no U, and in our tests on such compounds the gap in r²SCAN+U was typically a third of HSE06's."]}, "run_times": {"this_property": ["r²SCAN single point with electric field gradients (28 atoms, 120 k-points, spin-polarised): 71 s on 16 vCPUs (Intel Xeon).", "r²SCAN single point, 2 runs (28 atoms, spin-polarised): 15 s (24 k-points) and 72 s (120 k-points) on 16 vCPUs (Intel Xeon).", "r²SCAN single point (28 atoms, 120 k-points, spin-polarised): 3.5 min on 16 vCPUs (Intel Xeon).", "Together these used 99 vCPU-minutes."]}}